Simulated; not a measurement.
{"series": "Capture at the levels of S_O–O_i in monoclinic HfO₂", "what_changes": "the charge", "about": "These values are gathered from the members' own records, and the series may have further members that aren't given here. A pair of members is compared in the methods that have both. The methods disagree on it if two put it in opposite orders, each by more than any stated margin, and it's otherwise too close to tell if one is within that margin. Signs are counted likewise. A percentage is null where the mean size is within the margin. Agreement between methods doesn't show that they're right.", "quantities": [{"quantity": "the level above the valence band, in eV", "methods_and_checks": ["DFT, in supercells of 120 to 224 sites, with the screened hybrid HSE06, r²SCAN with 1/ε∞ of exact exchange (DD-r²SCAN), the middle-range hybrid HISS and plain r²SCAN. Each has its own band edges and its own curves, along the line between the two charges' minima. A small v is a vacancy. HSE06's levels passed their lab check, missing 55 measured ones, mostly in Si, Ge and GaN, by 0.13 eV on average (10% of the gap), while HISS's and r²SCAN's failed it. HSE06's differences within a host missed by 0.14 eV, nearly their own mean size, its only three in oxides were about 0.4 eV too shallow, and no gate oxide or silicon nitride was checked."], "members": [{"member": "(+3/+2)", "note": "It lies on site 2 of O's 2 kinds (3 Hf at a mean 2.08 Å in the crystal). +3 is never the stable charge if another defect of the same atoms counts at +4 and +2. Its own record has further notes. In S_O–O_i(+3), S has left its site. In S_O–O_i(+2), S has left its site.", "HSE06": 0.83, "DD-r²SCAN": 1.27, "HISS": 1.28, "r²SCAN": 0.17}, {"member": "(+2/+1)", "note": "It lies on site 2 of O's 2 kinds (3 Hf at a mean 2.08 Å in the crystal). +1 is never the stable charge if another defect of the same atoms counts at +2 and 0. Its own record has further notes. In S_O–O_i(+2), S has left its site. In S_O–O_i(+1), S has left its site.", "HSE06": 3.49, "DD-r²SCAN": 3.86, "HISS": 4.1, "r²SCAN": 2.61}, {"member": "(0/-1)", "note": "It lies on site 2 of O's 2 kinds (3 Hf at a mean 2.08 Å in the crystal). -1 is never the stable charge if another defect of the same atoms counts at 0. Its own record has further notes. In S_O–O_i(0), S has left its site. In S_O–O_i(-1), S has left its site.", "HSE06": 3.75, "DD-r²SCAN": 4.13, "HISS": 4.39, "r²SCAN": 2.86}, {"member": "(-1/-2)", "note": "It lies on site 2 of O's 2 kinds (3 Hf at a mean 2.08 Å in the crystal). -1 is never the stable charge if another defect of the same atoms counts at 0. Its own record has further notes. In S_O–O_i(-1), S has left its site. In S_O–O_i(-2), S has left its site.", "HSE06": 2.67, "DD-r²SCAN": 3.08, "HISS": 3.19, "r²SCAN": 1.9}], "agreement": {"margin": 0.03, "all methods": {"on_each_member's_sign": {"agree": 4, "disagree": 0}, "on_each_pair's_order": {"agree": 6, "disagree": 0}}, "DD-r²SCAN against HSE06": {"on_each_member's_sign": {"agree": 4, "disagree": 0}, "on_each_pair's_order": {"agree": 6, "disagree": 0}, "mean_difference": 0.4, "mean_absolute_difference_as_percent_of_the_mean_size": 14.9, "mean_absolute_difference_in_changes_between_members_as_percent_of_their_mean_size": 2.5}, "HISS against HSE06": {"on_each_member's_sign": {"agree": 4, "disagree": 0}, "on_each_pair's_order": {"agree": 6, "disagree": 0}, "mean_difference": 0.555, "mean_absolute_difference_as_percent_of_the_mean_size": 20.7, "mean_absolute_difference_in_changes_between_members_as_percent_of_their_mean_size": 6.9}, "r²SCAN against HSE06": {"on_each_member's_sign": {"agree": 4, "disagree": 0}, "on_each_pair's_order": {"agree": 6, "disagree": 0}, "mean_difference": -0.8, "mean_absolute_difference_as_percent_of_the_mean_size": 29.8, "mean_absolute_difference_in_changes_between_members_as_percent_of_their_mean_size": 8.4}}}, {"quantity": "the mean of the two charges' relaxation energies, in eV", "methods_and_checks": ["DFT, in supercells of 120 to 224 sites, with the screened hybrid HSE06, r²SCAN with 1/ε∞ of exact exchange (DD-r²SCAN), the middle-range hybrid HISS and plain r²SCAN. Each has its own band edges and its own curves, along the line between the two charges' minima. A small v is a vacancy. These missed their lab check: 20 in HSE06, mostly in GaN, were too large by 0.17 eV on average (53% of their mean), as an offset and not a factor, though changes within a host were good to 28%."], "members": [{"member": "(+3/+2)", "note": "It lies on site 2 of O's 2 kinds (3 Hf at a mean 2.08 Å in the crystal). +3 is never the stable charge if another defect of the same atoms counts at +4 and +2. Its own record has further notes. In S_O–O_i(+3), S has left its site. In S_O–O_i(+2), S has left its site. r²SCAN's rests on an extended curve.", "HSE06": 1.42, "DD-r²SCAN": 1.51, "HISS": 1.64, "r²SCAN": 1.13}, {"member": "(+2/+1)", "note": "It lies on site 2 of O's 2 kinds (3 Hf at a mean 2.08 Å in the crystal). +1 is never the stable charge if another defect of the same atoms counts at +2 and 0. Its own record has further notes. In S_O–O_i(+2), S has left its site. In S_O–O_i(+1), S has left its site. HSE06's, DD-r²SCAN's, HISS's and r²SCAN's rest on an extended curve.", "HSE06": 2.5, "DD-r²SCAN": 2.61, "HISS": 2.79, "r²SCAN": 2.28}, {"member": "(0/-1)", "note": "It lies on site 2 of O's 2 kinds (3 Hf at a mean 2.08 Å in the crystal). -1 is never the stable charge if another defect of the same atoms counts at 0. Its own record has further notes. In S_O–O_i(0), S has left its site. In S_O–O_i(-1), S has left its site.", "HSE06": 1.9, "DD-r²SCAN": 1.98, "r²SCAN": 1.73}, {"member": "(-1/-2)", "note": "It lies on site 2 of O's 2 kinds (3 Hf at a mean 2.08 Å in the crystal). -1 is never the stable charge if another defect of the same atoms counts at 0. Its own record has further notes. In S_O–O_i(-1), S has left its site. In S_O–O_i(-2), S has left its site.", "HSE06": 1.61, "DD-r²SCAN": 1.69, "HISS": 1.75, "r²SCAN": 1.46}]}, {"quantity": "the classical barrier to capturing an electron, in eV, where the level is in the gap and the curves give one under 2.5", "methods_and_checks": ["DFT, in supercells of 120 to 224 sites, with the screened hybrid HSE06, r²SCAN with 1/ε∞ of exact exchange (DD-r²SCAN), the middle-range hybrid HISS and plain r²SCAN. Each has its own band edges and its own curves, along the line between the two charges' minima. A small v is a vacancy. These missed their lab check: half of 16 in HSE06 were 0.12 to 2.3 eV where the measured activation energy is under 0.09, so a high one doesn't show that the real capture is slow."], "members": [{"member": "(+3/+2)", "note": "It lies on site 2 of O's 2 kinds (3 Hf at a mean 2.08 Å in the crystal). +3 is never the stable charge if another defect of the same atoms counts at +4 and +2. Its own record has further notes. In S_O–O_i(+3), S has left its site. In S_O–O_i(+2), S has left its site. r²SCAN's rests on an extended curve."}, {"member": "(+2/+1)", "note": "It lies on site 2 of O's 2 kinds (3 Hf at a mean 2.08 Å in the crystal). +1 is never the stable charge if another defect of the same atoms counts at +2 and 0. Its own record has further notes. In S_O–O_i(+2), S has left its site. In S_O–O_i(+1), S has left its site. HSE06's, DD-r²SCAN's, HISS's and r²SCAN's rest on an extended curve.", "HSE06": 0.03, "DD-r²SCAN": 0.0, "HISS": 0.03, "r²SCAN": 0.04}, {"member": "(0/-1)", "note": "It lies on site 2 of O's 2 kinds (3 Hf at a mean 2.08 Å in the crystal). -1 is never the stable charge if another defect of the same atoms counts at 0. Its own record has further notes. In S_O–O_i(0), S has left its site. In S_O–O_i(-1), S has left its site. r²SCAN's rests on an extended curve.", "HSE06": 0.02, "HISS": 0.02, "r²SCAN": 0.0}, {"member": "(-1/-2)", "note": "It lies on site 2 of O's 2 kinds (3 Hf at a mean 2.08 Å in the crystal). -1 is never the stable charge if another defect of the same atoms counts at 0. Its own record has further notes. In S_O–O_i(-1), S has left its site. In S_O–O_i(-2), S has left its site."}]}, {"quantity": "the classical barrier to capturing a hole, in eV, where the level is in the gap and the curves give one under 2.5", "methods_and_checks": ["DFT, in supercells of 120 to 224 sites, with the screened hybrid HSE06, r²SCAN with 1/ε∞ of exact exchange (DD-r²SCAN), the middle-range hybrid HISS and plain r²SCAN. Each has its own band edges and its own curves, along the line between the two charges' minima. A small v is a vacancy. These missed their lab check: half of 16 in HSE06 were 0.12 to 2.3 eV where the measured activation energy is under 0.09, so a high one doesn't show that the real capture is slow."], "members": [{"member": "(+3/+2)", "note": "It lies on site 2 of O's 2 kinds (3 Hf at a mean 2.08 Å in the crystal). +3 is never the stable charge if another defect of the same atoms counts at +4 and +2. Its own record has further notes. In S_O–O_i(+3), S has left its site. In S_O–O_i(+2), S has left its site.", "HSE06": 0.03, "DD-r²SCAN": 0.0, "HISS": 0.0}, {"member": "(+2/+1)", "note": "It lies on site 2 of O's 2 kinds (3 Hf at a mean 2.08 Å in the crystal). +1 is never the stable charge if another defect of the same atoms counts at +2 and 0. Its own record has further notes. In S_O–O_i(+2), S has left its site. In S_O–O_i(+1), S has left its site."}, {"member": "(0/-1)", "note": "It lies on site 2 of O's 2 kinds (3 Hf at a mean 2.08 Å in the crystal). -1 is never the stable charge if another defect of the same atoms counts at 0. Its own record has further notes. In S_O–O_i(0), S has left its site. In S_O–O_i(-1), S has left its site."}, {"member": "(-1/-2)", "note": "It lies on site 2 of O's 2 kinds (3 Hf at a mean 2.08 Å in the crystal). -1 is never the stable charge if another defect of the same atoms counts at 0. Its own record has further notes. In S_O–O_i(-1), S has left its site. In S_O–O_i(-2), S has left its site. r²SCAN's rests on an extended curve."}]}]}